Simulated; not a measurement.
{"material": "amorphous Si₂N₂O", "defect": "interstitial Ag", "method": "These results are calculated by density functional theory, in the hybrid HSE06 unless a key names another functional. The film is modelled by 6 periodic cells, with no surface, which were chosen from 32 for a low energy, a wide gap and few dangling bonds. First the learned potential PET-MAD-S 1.6 quenched 1 from the melt at about 60 K/ps, with springs to keep hot anions from pairing; learned NEP potentials quenched 5 from the melt at about 4 K/ps and a chosen density, with springs against gas molecules, and the learned PET-MAD-S 1.6 annealed those. r²SCAN then aged each by keeping whichever of over 100 local disturbances lowered it, and r²SCAN+rVV10 relaxed it to zero stress. Plain r²SCAN then relaxed its atoms once more. Each site is a random hollow of a cell. The film only relaxes about the defect, and isn't melted or annealed with it, so an impurity that was there during growth may be bonded otherwise. The search can move the defect by a bond or more, and to another place at each charge. Our plane-wave PAW DFT code relaxed each charge at fixed volume and spin, first in r²SCAN (500 eV) from distorted starts and from the neighbouring charges' structures, and then in HSE06 (450 eV) from the best of those, at the k-point (¼, ¼, ¼), with Γ too for the band edges. Spin–orbit coupling and zero-point motion are left out. Charged cells have Kumagai and Oba's correction, and vertical levels that of Gake et al., both in our own code, with the film's dielectric constants from perturbation theory in r²SCAN, at Γ in one to three of its cells.", "known_error": "In our tests, mostly on vacancies, H and main-group guests in oxides and nitrides, a site's thermodynamic level in HSE06 moved by 0.05 eV in VASP at the same structures (root mean square), by 0.2 in a cell four times as large, and by 0.2 with 60% more starts, which moved a mean of six sites by 0.1. Most hardly moved, and a few by 1 eV or more. Those starts moved HSE06's vertical levels by 0.4 eV, and formation energies in both HSE06 and r²SCAN by 0.2, apart from two sites in Si₃N₄. Where we compared them, HSE06's gaps of such cells lay from about 1.5 eV under measured ones (SiO₂ and AlN) to about 1 over (Nb₂O₅), so whether a level near an edge is in a real film's gap isn't settled.", "check_against_measurements": "We found no measured level of an identified defect in an amorphous nitride. In HSE06, eleven vertical levels in amorphous oxides were 0.9 eV from measured absorption, photoemission and detrapping energies (root mean square), which misses our bar of 0.6, though an absorption also has the attraction that these leave out. The error in a change was 1.2 eV, against 2.1 for predicting none. HSE06's thermodynamic levels in two silicate glasses failed against redox potentials in melts: under 80% of pairs were in order, and changes were worse than predicting none. A melt compensates each charge and these cells don't, and the errors follow the defect's charge, by about 1 eV for each unit.", "definitions": "A level is the Fermi level at which two relaxed charges are equal in energy, whatever barrier lies between them. A vertical level keeps the atoms of its first charge, and has no attraction between electron and hole. Each method's edges are its own highest filled and lowest empty levels of the same cell with nothing added. They can be tail states, and they and the film's own traps can lie on the miscoordinated atoms that a fast quench leaves. U is the level at which a charge gains an electron less that at which it loses one. It is given only at sites where every carrier is on or beside the defect, and the spin on the Ag changes in both steps with no bond between anions made or broken, so its mean needn't be the difference of the mean levels. A carrier counts as spread if under about half of it lies in a sphere of 15 atoms' volume. So small a cell can't hold a shallow, hydrogen-like state. A state with no unpaired electron is spin-restricted. Each method has its own state of each charge, which is the lowest that it found, except that one with a spread carrier has to be 0.7 eV lower to count, and one with a carrier trapped elsewhere 0.5 eV. Charges that weren't tried can be lower, as the film itself can trap further carriers. A bond is any contact within 0.45 Å of the covalent radii's sum that no third atom bridges at over 80°. Formation energies have the Fermi level at the method's own valence edge, and exchange atoms with fcc Ag. They leave out what the glass itself gained, where undoing the defect shows a gain. If the Ag held all the change, its formal valence would be the charge. An atom's spin or share is that in its Voronoi cell.", "charges_tried": ["+2", "+1", "0", "−1"], "charges_left_out_as_too_large_for_the_cell": ["+3"], "site": "2 of 6", "place_angstrom": [10.21, 10.14, 0.82], "the_host_cells_atoms_by_number_of_bonds_in_r2scan": {"N": {"3": 44}, "O": {"2": 21, "3": 1}, "Si": {"4": 43, "5": 1}}, "structure_before_relaxing_made_from_the_r2scan_host": {"lattice_angstrom": [[11.263, -0.016, 0.034], [-0.017, 10.903, 0.056], [0.034, 0.056, 10.665]], "positions_angstrom": {"N1": [6.02, 0.72, 3.54], "N2": [8.65, 7.94, 7.77], "N3": [4.71, 7.51, 4.01], "N4": [7.74, 3.04, 8.18], "N5": [6.32, 3.41, 5.76], "N6": [2.37, 7.29, 5.45], "N7": [6.5, 10.7, 0.97], "N8": [9.62, 5.68, 1.91], "N9": [10.69, 3.6, 8.2], "N10": [6.73, 6.62, 5.93], "N11": [1.25, 10.53, 1.09], "N12": [2.36, 8.03, 0.31], "N13": [1.79, 3.39, 8.07], "N14": [4.74, 6.95, 9.86], "N15": [2.64, 7.97, 8.29], "N16": [6.69, 5.69, 8.48], "N17": [4.61, 8.49, 6.54], "N18": [7.08, 6.24, 0.83], "N19": [3.99, 10.61, 2.2], "N20": [11.16, 1.14, 9.6], "N21": [6.16, 3.87, 10.51], "N22": [10.05, 3.63, 3.53], "N23": [0.13, 8.1, 6.72], "N24": [7.45, 0.67, 6.04], "N25": [9.88, 1.01, 4.5], "N26": [3.45, 3.3, 0.99], "N27": [0.91, 2.76, 0.24], "N28": [10.05, 10.53, 7.37], "N29": [9.3, 9.41, 5.38], "N30": [0.41, 9.38, 9.29], "N31": [7.08, 8.58, 10.02], "N32": [9.05, 10.04, 9.87], "N33": [0.37, 3.45, 5.36], "N34": [3.88, 5.75, 7.33], "N35": [4.93, 4.99, 4.56], "N36": [2.87, 6.47, 2.73], "N37": [0.07, 6.18, 4.13], "N38": [4.34, 9.75, 10.13], "N39": [4.14, 2.52, 3.79], "N40": [4.3, 4.11, 8.98], "N41": [4.5, 10.82, 5.25], "N42": [9.05, 2.83, 6.14], "N43": [6.81, 9.15, 4.66], "N44": [0.33, 7.7, 1.61], "O45": [0.87, 5.58, 6.73], "O46": [2.13, 9.99, 6.81], "O47": [8.67, 4.71, 10.08], "O48": [5.34, 8.25, 1.4], "O49": [2.15, 9.01, 3.32], "O50": [10.62, 1.09, 1.84], "O51": [9.45, 7.24, 10.31], "O52": [1.65, 5.37, 0.57], "O53": [4.24, 11.06, 7.78], "O54": [6.55, 0.19, 8.98], "O55": [9.15, 7.69, 3.39], "O56": [7.66, 3.94, 2.01], "O57": [3.64, 3.22, 6.32], "O58": [5.13, 4.85, 2.14], "O59": [8.9, 5.35, 7.1], "O60": [8.79, 10.11, 2.89], "O61": [8.21, 1.54, 2.19], "O62": [2.38, 0.68, 3.57], "O63": [4.5, 1.57, 9.88], "O64": [5.68, 2.27, 1.63], "O65": [7.86, 5.13, 4.17], "O66": [1.39, 3.97, 2.74], "Si67": [9.17, 3.78, 7.54], "Si68": [4.98, 9.83, 1.1], "Si69": [5.76, 7.96, 5.31], "Si70": [3.78, 10.08, 6.59], "Si71": [7.27, 4.25, 9.29], "Si72": [7.35, 10.28, 10.2], "Si73": [10.47, 6.95, 2.75], "Si74": [2.31, 10.43, 2.49], "Si75": [4.16, 0.69, 3.67], "Si76": [7.44, 2.35, 6.53], "Si77": [3.55, 8.22, 9.74], "Si78": [7.74, 6.49, 7.34], "Si79": [1.84, 6.79, 1.35], "Si80": [8.65, 8.37, 9.45], "Si81": [8.77, 5.95, 0.44], "Si82": [2.97, 7.76, 3.92], "Si83": [6.52, 4.7, 1.21], "Si84": [4.6, 3.12, 10.29], "Si85": [6.26, 10.78, 5.0], "Si86": [4.7, 3.4, 5.12], "Si87": [1.82, 3.86, 1.15], "Si88": [3.39, 7.29, 6.86], "Si89": [8.44, 8.99, 4.02], "Si90": [8.8, 4.58, 2.96], "Si91": [10.44, 10.63, 9.03], "Si92": [3.3, 4.08, 7.65], "Si93": [0.54, 2.77, 9.19], "Si94": [6.69, 1.04, 2.08], "Si95": [9.17, 0.13, 5.87], "Si96": [4.92, 0.19, 9.16], "Si97": [4.42, 5.98, 3.3], "Si98": [4.96, 5.7, 8.7], "Si99": [6.57, 5.06, 5.15], "Si100": [0.39, 1.11, 0.57], "Si101": [9.43, 0.71, 2.86], "Si102": [6.05, 7.44, 0.16], "Si103": [0.29, 4.42, 3.88], "Si104": [0.62, 4.0, 6.96], "Si105": [0.92, 8.96, 0.34], "Si106": [0.73, 6.83, 5.68], "Si107": [1.29, 8.92, 7.8], "Si108": [9.85, 8.82, 6.84], "Si109": [4.48, 3.11, 2.29], "Si110": [10.15, 2.64, 4.91], "Ag111": [10.21, 10.14, 0.82]}}, "gap_in_hse06_ev": 4.63, "gap_in_r2scan_ev": 3.67, "levels": [{"charges": "+2/+1", "above_valence_edge_in_hse06_ev": -0.18, "below_conduction_edge_in_hse06_ev": 4.81, "above_valence_edge_in_r2scan_ev": -0.65, "notes_on_hse06": ["Here it lies below the valence edge, so charge +2 is at best metastable.", "Here a carrier lies mainly on the film's atoms beyond the defect's first neighbours at charge +2, in a trap that the film has anyway or that the defect made."]}, {"charges": "+1/0", "above_valence_edge_in_hse06_ev": 2.49, "below_conduction_edge_in_hse06_ev": 2.14, "above_valence_edge_in_r2scan_ev": 1.84}, {"charges": "0/−1", "above_valence_edge_in_hse06_ev": 3.32, "below_conduction_edge_in_hse06_ev": 1.31, "above_valence_edge_in_r2scan_ev": 2.71}], "vertical_levels": [{"from_charge": "+1", "to_charge": "0", "above_valence_edge_in_hse06_ev": 3.52, "below_conduction_edge_in_hse06_ev": 1.1}, {"from_charge": "0", "to_charge": "+1", "above_valence_edge_in_hse06_ev": 1.5, "below_conduction_edge_in_hse06_ev": 3.12}, {"from_charge": "0", "to_charge": "−1", "above_valence_edge_in_hse06_ev": 4.22, "below_conduction_edge_in_hse06_ev": 0.4}, {"from_charge": "−1", "to_charge": "0", "above_valence_edge_in_hse06_ev": 2.43, "below_conduction_edge_in_hse06_ev": 2.2}], "u_by_charge_in_hse06_ev": {"0": 0.83}, "states_in_hse06": [{"charge": "+2", "unpaired_electrons": 1, "carriers": "some trapped elsewhere in the film", "formation_energy_in_r2scan_ev": 1.23, "correction_included_in_hse06_ev": 1.54, "bonds_of_the_added_Ag": "N at 2.15, N at 2.35, O at 2.45, Si at 2.45 Å", "atoms_with_most_spin": [{"atom": "N1", "spin": 0.74, "from_the_added_atom_angstrom": 5.4, "bonds": "Si at 1.70, Si at 1.72, Si at 1.96 Å"}], "unpaired_electrons_tried_in_either_method": [1], "starts": {"HSE06": 2, "r²SCAN": 16}, "largest_force_ev_per_angstrom": 0.017, "relaxed_positions_of_atoms_that_moved_over_0.15_angstrom": {"N11": [1.44, 10.72, 0.98], "N30": [0.58, 9.6, 9.1], "N37": [0.01, 6.08, 4.25], "N44": [0.29, 7.59, 1.89], "O46": [2.18, 10.02, 6.65], "Si73": [10.44, 6.8, 2.91], "Si105": [1.2, 9.33, 0.01], "Si107": [1.36, 8.98, 7.64], "Ag111": [10.27, 9.09, 1.12]}}, {"charge": "+1", "unpaired_electrons": 0, "carriers": "on or beside the defect", "lowest_of_the_charges_tried_at_fermi_levels": "below 2.49 eV", "formation_energy_in_r2scan_ev": 0.58, "correction_included_in_hse06_ev": 0.55, "bonds_of_the_added_Ag": "N at 2.15, N at 2.35, O at 2.44, Si at 2.46 Å", "unpaired_electrons_tried_in_either_method": [0, 2], "starts": {"HSE06": 1, "r²SCAN": 9}, "largest_force_ev_per_angstrom": 0.029, "relaxed_positions_of_atoms_that_moved_over_0.15_angstrom": {"N11": [1.43, 10.73, 0.99], "N30": [0.58, 9.6, 9.1], "N37": [0.01, 6.07, 4.26], "N44": [0.29, 7.59, 1.9], "O46": [2.19, 10.01, 6.66], "Si73": [10.43, 6.8, 2.92], "Si105": [1.21, 9.34, 0.01], "Si107": [1.37, 8.97, 7.65], "Ag111": [10.27, 9.1, 1.13]}}, {"charge": "0", "unpaired_electrons": 1, "carriers": "on or beside the defect", "lowest_of_the_charges_tried_at_fermi_levels": "above 2.49 eV and below 3.32 eV", "formation_energy_in_r2scan_ev": 2.42, "bonds_of_the_added_Ag": "N at 2.24, O at 2.36, Si at 2.39, N at 2.57 Å", "atoms_with_most_spin": [{"atom": "Si105", "spin": 0.29, "from_the_added_atom_angstrom": 2.4, "bonds": "N at 1.73, N at 1.76, N at 1.77, Ag at 2.39 Å"}, {"atom": "Ag111", "spin": 0.24}, {"atom": "N44", "spin": 0.12, "from_the_added_atom_angstrom": 2.2, "bonds": "Si at 1.64, Si at 1.67, Ag at 2.24 Å"}, {"atom": "N11", "spin": 0.11, "from_the_added_atom_angstrom": 3.1, "bonds": "Si at 1.76, Si at 1.76, Si at 1.77 Å"}], "unpaired_electrons_tried_in_either_method": [1], "starts": {"HSE06": 1, "r²SCAN": 10}, "largest_force_ev_per_angstrom": 0.025, "relaxed_positions_of_atoms_that_moved_over_0.15_angstrom": {"N11": [1.57, 10.81, 0.95], "N30": [0.61, 9.65, 9.04], "N37": [-0.03, 6.03, 4.32], "N44": [0.32, 7.47, 1.99], "O46": [2.2, 9.99, 6.57], "O50": [10.74, 1.01, 1.91], "O55": [9.11, 7.59, 3.5], "Si73": [10.43, 6.75, 2.96], "Si74": [2.45, 10.5, 2.44], "Si105": [1.07, 9.36, 0.05], "Si107": [1.38, 9.01, 7.62], "Ag111": [10.27, 9.1, 1.25]}}, {"charge": "−1", "unpaired_electrons": 0, "carriers": "on or beside the defect", "lowest_of_the_charges_tried_at_fermi_levels": "above 3.32 eV", "formation_energy_in_r2scan_ev": 5.13, "correction_included_in_hse06_ev": 0.0, "bonds_of_the_added_Ag": "O at 2.29, Si at 2.33, N at 2.39 Å", "unpaired_electrons_tried_in_either_method": [0], "starts": {"HSE06": 1, "r²SCAN": 15}, "largest_force_ev_per_angstrom": 0.024, "relaxed_positions_of_atoms_that_moved_over_0.15_angstrom": {"N1": [6.17, 0.75, 3.53], "N11": [1.65, 10.87, 0.92], "N12": [2.2, 8.13, 0.27], "N19": [4.17, 10.62, 2.23], "N30": [0.63, 9.68, 9.0], "N32": [9.02, 10.03, 9.69], "N37": [-0.07, 6.0, 4.37], "N44": [0.36, 7.36, 2.06], "O46": [2.2, 9.97, 6.51], "O49": [2.27, 9.09, 3.22], "O50": [10.79, 1.09, 1.97], "O55": [9.1, 7.59, 3.51], "O61": [8.32, 1.47, 2.06], "O62": [2.53, 0.71, 3.55], "Si73": [10.43, 6.74, 2.97], "Si74": [2.48, 10.52, 2.41], "Si105": [0.97, 9.39, 0.08], "Si107": [1.37, 9.03, 7.61], "Ag111": [10.27, 9.16, 1.36]}}]}